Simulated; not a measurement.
{"formula": "Mn2GaN", "space_group": "P6_3/mmc", "property": "altermagnetism and spin splitting", "method": {"name": "r²SCAN", "program": "dft", "known_error": "Its classing of a given order agreed with a second analysis for all 137 antiferromagnets in our tests, so it is as sure as the calculated order and structure."}, "notes": ["The remaining notes are on the crystal's structure and ground state.", "r²SCAN can give a metal moments that are too large, or that the real one lacks, and can choose the wrong order.", "r²SCAN's large moments on Mn made several metals' volumes over 5% too large in our tests."], "caution": "The crystal's structure or ground state is in some doubt; see the notes after the results.", "structure": {"cell": {"a": 2.925, "c": 12.942}, "sites": [["Mn", "4f", "1/3", "2/3", 0.5879], ["Ga", "2c", "1/3", "2/3", 0.25], ["N", "2a", 0, 0, 0]], "relaxed_in": "r²SCAN", "starting_structure": "a calculated one from the Open Quantum Materials Database"}, "values": {"is_altermagnet": false, "largest_spin_moment_within_a_sphere_μB": 3.04, "best_other_order_less_best_altermagnet_meV_per_magnetic_atom": -136}, "ground_state": {"method": "r²SCAN", "program": "dft", "energy_above_hull_meV_per_atom": 35, "magnetic_order": "antiferromagnetic"}, "notes_on_the_results": {"notes": ["In the calculated order, spins are opposed in 2/3 of the Mn–Mn pairs at 2.83 Å and in 2/3 at 2.92 Å. The real crystal's pattern can be another.", "It isn't an altermagnet, since a translation takes one spin's atoms to the other's, which makes the two spins' bands the same at every k-point. Of the orders that were searched, the best altermagnet lies 136 meV per Mn higher. That compares the best order of each sort on the structure and k-points of the search's rougher runs, and so leaves out what each gains by relaxing.", "The remaining notes are on the crystal's structure and ground state.", "In its magnetic order, a distortion strains the crystal by up to 0.2% and shifts atoms by up to 0.05 Å, which is averaged out in the structure that is given."]}}